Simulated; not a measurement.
{"formula": "InAl7N8", "space_group": "Cm", "property": "quasiparticle band gap", "method": {"name": "G₀W₀ from r²SCAN, without phonons or spin–orbit coupling, but for the values that name the coupling", "program": "dft", "known_error": "In our tests on 16 semiconductors with heavy atoms, none an oxide, G₀W₀ from r²SCAN missed the measured band gap by 0.2 eV on average without spin–orbit coupling, and by 0.13 with it."}, "notes": ["Whether the gap is direct is left open, since the calculated cell is nearly 4 copies of a smaller one, whose bands it folds together.", "For the gap with spin–orbit coupling, each band edge is moved as the coupling moves it in r²SCAN.", "Excitons absorb light below this gap: by some tens of meV in a covalent semiconductor, by up to several tenths of an eV in an oxide, and by 1 to 4 eV where molecular ions or separate groups, such as NO₂⁻ or VO₄³⁻, hold them.", "The DFT code gives the quasiparticle levels, and our own scripts extrapolate them in plane waves and k-points and interpolate them onto a denser mesh of k-points."], "values": {"band_gap_eV": 5.12, "gap_type": null, "least_direct_gap_eV": null, "numerical_error_eV": 0.06, "quasiparticle_weight_at_valence_top": 0.79, "quasiparticle_weight_at_conduction_bottom": 0.83, "gap_between_the_same_states_in_r²SCAN_eV": 3.78, "gap_between_the_same_states_with_bare_exchange_eV": 11.6, "band_gap_with_spin_orbit_eV": 5.11}, "structure": {"cell": {"a": 10.17, "b": 6.314, "c": 7.463, "beta": 132.77}, "sites": [["In", "2a", 0, 0, 0], ["Al", "2a", 0.0872, 0, 0.6678], ["Al", "2a", 0.5007, 0, 0.0077], ["Al", "2a", 0.5767, 0, 0.6676], ["Al", "4b", 0.2497, 0.2528, 0.5039], ["Al", "4b", 0.3372, 0.2498, 0.1753], ["N", "2a", 0.2086, 0, 0.0022], ["N", "2a", 0.277, 0, 0.6696], ["N", "2a", 0.6919, 0, 0.0059], ["N", "2a", 0.7505, 0, 0.6437], ["N", "4b", 0.0273, 0.2674, 0.1858], ["N", "4b", 0.4389, 0.2528, 0.5055]], "relaxed_in": "r²SCAN", "starting_structure": "an ordered model of a disordered alloy, made by putting other elements into a structure from the Materials Project or the Crystallography Open Database and relaxing it with the learned potential PET-OMat"}, "ground_state": {"method": "r²SCAN", "program": "dft", "energy_above_hull_meV_per_atom": 46, "band_gap_eV": 3.78, "magnetic_order": "none"}, "notes_on_the_results": {"notes": ["On 45 k-points, with the screening and the empty bands cut off at 100 eV, G₀W₀'s gap is an unconverged 4.91 eV. Extrapolating the mesh, from 24 and 45 points, changes that by −0.02 eV. Extrapolating the basis, by runs with harder PAW files and cutoffs of up to 260 eV on a coarser mesh, and by a remainder that is fitted to higher cutoffs in small cells, changes it by +0.23 eV. The numerical error is about ±0.06 eV, mostly from the basis.", "Spin–orbit coupling changes r²SCAN's gap by under 0.02 eV."]}, "run_times": {"this_property": ["G₀W₀@r²SCAN quasiparticle energies with their ground state, 4 runs (16 atoms): from 9 s (2×2×2 k-mesh, 436 bands, 100 eV screening cutoff) to 40 s (24 k-points, 436 bands, 100 eV screening cutoff) on 4 vCPUs (AMD EPYC), summing to 95 s.", "G₀W₀@r²SCAN quasiparticle energies with their ground state, 2 runs (16 atoms): 20 s (45 k-points, 436 bands, 100 eV screening cutoff) and 45 s (2×2×2 k-mesh, 1,744 bands, 260 eV screening cutoff) on 16 vCPUs (AMD EPYC).", "r²SCAN single point with band energies (16 atoms, 63 k-points, bands at 20 k-points): 12 s on 4 vCPUs (AMD EPYC).", "r²SCAN+SOC single point with band energies (16 atoms, 63 k-points, with a search for the band edges over many further k-points): 17 s on 16 vCPUs (AMD EPYC).", "Together these used 29 vCPU-minutes."]}}